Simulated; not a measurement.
{"formula": "NaTlGa2Cl8", "space_group": "R-3", "property": "spin–orbit splittings at the band edges", "method": {"name": "r²SCAN with spin–orbit coupling", "program": "dft", "known_error": "In our tests on 11 semiconductors with no atom heavier than tellurium, r²SCAN's split-off energies were typically 5% under the measured ones (in Carrier and Wei, arXiv:cond-mat/0403409), while its gaps are usually too narrow, and its spin splittings have had only one test against measurement (Sakano et al., arXiv:1205.3005)."}, "notes": ["The bands, and so the gap, were made self-consistent with spin–orbit coupling, with no atom moved.", "The crystal has an inversion, which with time reversal keeps every level twofold, so no band's spins are split.", "Coordinates of k are in the reciprocal axes of the conventional cell.", "The remaining notes are on the crystal's structure and ground state.", "Without spin–orbit coupling, the gap in r²SCAN+rVV10 of a halide of Tl or Pb is typically about 10% too narrow.", "With spin–orbit coupling a gap in r²SCAN+rVV10 is usually too narrow, so it needn't be nearer the real one than the gap without."], "values": {"r²SCAN_gap_without_the_coupling_eV": 5.36, "r²SCAN_gap_with_the_coupling_eV": 5.11, "valence_top_at": "zone-boundary point k = (0.5, 0, 0.5)", "conduction_bottom_at": "zone-boundary point k = (0, 0, 1.5)", "valence_spin_splitting_meV": 0, "valence_spin_splitting_coefficient_α_eV_Å": 0, "conduction_spin_splitting_meV": 0, "conduction_spin_splitting_coefficient_α_eV_Å": 0}, "structure": {"cell": {"a": 6.339, "c": 26.901}, "sites": [["Na", "3a", 0, 0, 0], ["Tl", "3b", 0, 0, 0.5], ["Ga", "6c", 0, 0, 0.2474], ["Cl", "6c", 0, 0, 0.1664], ["Cl", "18f", -0.0065, 0.3536, 0.9394]], "relaxed_in": "r²SCAN+rVV10", "starting_structure": "a calculated one from the Alexandria database"}, "ground_state": {"method": "r²SCAN+rVV10", "program": "dft", "energy_above_hull_meV_per_atom": 0, "magnetic_order": "none"}, "notes_on_the_results": {"notes": ["Without the coupling, neither edge is a threefold level that lies clear of the other bands, so no split-off energy is given."]}, "run_times": {"this_property": ["r²SCAN single point, 2 runs (12 atoms): 7 s (32 k-points) and 15 s (196 k-points) on 4 vCPUs (Intel Xeon).", "r²SCAN single point with band energies, 2 runs (12 atoms, 32 k-points): 9 s (bands at 25 k-points) and 22 s (bands at 51 k-points) on 4 vCPUs (Intel Xeon).", "r²SCAN+SOC single point with band energies (12 atoms, 32 k-points, with a search for the band edges over many further k-points): 6 s on 16 vCPUs (Intel Xeon).", "Together these used 5.1 vCPU-minutes."]}}